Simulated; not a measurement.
{"formula": "C10H24CuN4O14", "space_group": "P-1", "property": "orbital make-up of the electronic states", "method": {"name": "r²SCAN+rVV10, with Löwdin's projections of the states", "program": "our DFT code", "known_error": "In our tests on 61 crystals, our DFT code and VASP agreed within 0.05 eV on a centre and 1 point on a share nine times in ten, but another choice of orbitals often changes a share by 10 to 60% of itself, and typically moves a centre by 0.1 eV, or by 0.3 for an early metal's d and 0.7 for a metal's p."}, "notes": ["Our DFT code projects the states on free atoms' orbitals, made orthogonal by Löwdin's method, and our own script averages over energy, so counts and shares are approximate.", "A shell's centre is the mean energy of the middle 80% of its filled states, over all its element's atoms, and its marks are the means around their 10% and 90% points. Its count includes its share of the bonds, so a formally empty shell has one too.", "Energies are from the valence-band top, and states are counted down to −12 eV. A shell may have gaps between its marks, so its centre is a mean and needn't be a level. Weight in a distant band can pull a mark far out, and the centre too.", "The shares of the highest filled and the lowest empty state are means over any states that are degenerate with them. Those within 0.3 eV can differ, since a flatter band nearby can outweigh that state.", "The rest of the states lies in shells that aren't named, such as most elements' outer s, or in no orbital, as between the atoms. Most metals' empty p shells aren't projected on, so their neighbours' counts and shares take in part of that weight.", "The remaining notes are on the crystal's structure and ground state.", "r²SCAN binds monovalent Cu in oxides too weakly against divalent Cu and the metal, by about 0.1 eV for each Cu atom in our test against measurement. So it makes Cu₂O unstable against CuO and Cu, though the real one is stable.", "Without a U, the gap in r²SCAN+rVV10 of a compound with moments on an open d shell can be several times too narrow.", "r²SCAN+rVV10 can choose the wrong magnetic order, or give one to a crystal that really has none."], "caution": "Some of these results are doubtful; see the notes after them.", "structure": {"cell": {"a": 6.582, "b": 7.501, "c": 10.055, "alpha": 72.33, "beta": 85.34, "gamma": 69.85}, "sites": [["N", "2i", 0.0664, 0.2915, 0.3857], ["N", "2i", 0.4759, 0.3804, 0.3788], ["H", "2i", -0.0336, 0.4387, 0.3507], ["H", "2i", -0.0266, 0.2018, 0.3966], ["H", "2i", 0.1232, 0.2696, 0.4844], ["H", "2i", 0.1783, 0.3804, 0.9215], ["H", "2i", 0.1825, 0.2397, 0.1947], ["H", "2i", 0.2159, 0.5766, 0.9158], ["H", "2i", 0.2603, 0.5359, 0.2099], ["H", "2i", 0.3532, 0.0879, 0.3425], ["H", "2i", 0.3371, 0.8179, 0.2087], ["H", "2i", 0.398, 0.7443, 0.5772], ["H", "2i", 0.4891, 0.3489, 0.179], ["H", "2i", 0.5298, 0.2241, 0.9182], ["Cu", "1a", 0, 0, 0], ["C", "2i", 0.1337, 0.1909, 0.7529], ["C", "2i", 0.1399, 0.989, 0.7404], ["C", "2i", 0.248, 0.2391, 0.2908], ["C", "2i", 0.3695, 0.3854, 0.2566], ["C", "2i", 0.428, 0.5272, 0.4356], ["O", "2i", 0.0695, 0.2221, 0.8693], ["O", "2i", 0.1039, 0.8693, 0.8527], ["O", "2i", 0.1756, 0.9574, 0.6254], ["O", "2i", 0.1858, 0.3091, 0.6523], ["O", "2i", 0.2781, 0.433, 0.9504], ["O", "2i", 0.2856, 0.6924, 0.3946], ["O", "2i", 0.3547, 0.8788, 0.1102]], "relaxed_in": "r²SCAN+rVV10", "starting_structure": "a measured one from the Crystallography Open Database"}, "values": {"filled_shells": {"N 2p": {"electrons_per_atom": 3.8, "centre_eV": -7.13, "lower_mark_eV": -10.3, "upper_mark_eV": -1.9}, "H 1s": {"electrons_per_atom": 0.5, "centre_eV": -6.94, "lower_mark_eV": -10.0, "upper_mark_eV": -4.0}, "Cu 3d": {"electrons_per_atom": 9.2, "centre_eV": -1.97, "lower_mark_eV": -4.4, "upper_mark_eV": -0.4}, "C 2p": {"electrons_per_atom": 2.3, "centre_eV": -6.44, "lower_mark_eV": -10.5, "upper_mark_eV": -3.6}, "O 2p": {"electrons_per_atom": 4.8, "centre_eV": -4.28, "lower_mark_eV": -8.1, "upper_mark_eV": -1.6}}, "shares_within_0.3_eV_of_the_valence_band_top_percent": {"Cu 3d": 67, "O 2p": 28, "the rest": 4}, "shares_within_0.3_eV_of_the_conduction_band_bottom_percent": {"Cu 3d": 66, "O 2p": 29, "C 2p": 1, "the rest": 4}, "shares_of_the_highest_filled_state_percent": {"Cu 3d": 67, "O 2p": 28, "the rest": 4}, "shares_of_the_lowest_empty_state_percent": {"Cu 3d": 66, "O 2p": 29, "C 2p": 1, "the rest": 4}, "other_spins_edge_below_the_valence_band_top_eV": 0.45, "other_spins_edge_above_the_conduction_band_bottom_eV": 1.11, "top_and_bottom_have_opposite_spins": false}, "ground_state": {"method": "r²SCAN+rVV10", "program": "our DFT code", "energy_above_hull_meV_per_atom": 117, "magnetic_order": "ferromagnetic", "kind_of_order_is_decided_in_this_method": false}, "notes_on_the_results": {"notes": ["What a shell has below the lowest energy that is counted, as in the 2s bands of N, O and F, is left out, so its count can be short. That limit may run through a band here, so the marks and centres of N 2p, H 1s and C 2p may depend on it.", "The remaining notes are on the crystal's structure and ground state.", "The crystal's relaxation moved far from the starting structure.", "Its volume ends 6% smaller than in the measured structure from which it began. The calculation leaves out thermal and zero-point expansion.", "The magnetic order is undecided, since the lowest states are too close to rank with confidence."]}, "run_times": {"this_property": ["Our DFT code, r²SCAN+rVV10 single point with density of states (53 atoms, 48 k-points, 486-point k-mesh for the density of states, spin-polarised): 4.5 min on 16 vCPUs (AMD EPYC)."]}}